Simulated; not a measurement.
{"material": "amorphous Si₈₂B₁₈ oxynitride with 31% N", "nominal_atomic_percent": {"B": 6.78, "N": 19.32, "O": 43.0, "Si": 30.9}, "how_its_cells_were_made": "The learned potential PET-MAD-S 1.6 cooled 6 melts of about 98 atoms (starting temperature 4200 to 4400 K) at 120 K/ps, with its pressure corrected to DFT's, to 45% of their starting temperature, and then to 300 K in a few ps. VASP, in r²SCAN+rVV10 without spin, then relaxed each glass's atoms and volume at 0 K. Springs kept the hot anions from pairing. So fast a quench leaves more disorder than a real glass has, and the composition may really crystallise or unmix.", "cell": "Number 5 of 6. One cell's values scatter about the glass's.", "atoms_in_the_cell": {"B": 6, "N": 20, "O": 43, "Si": 32}, "structure": {"method": "A learned potential's quench, last relaxed in r²SCAN+rVV10 by our DFT code.", "cubic_cell_side_angstrom": 10.931, "positions_angstrom": {"B": [[5.27, 6.99, 7.14], [7.28, 8.88, 1.53], [6.76, 5.51, 6.0], [2.28, 3.72, 7.64], [4.88, 6.55, 4.9], [4.05, 4.04, 2.73]], "N": [[7.9, 4.58, 6.05], [4.16, 6.71, 6.17], [0.47, 9.63, 8.56], [2.51, 5.01, 10.69], [9.05, 5.32, 8.39], [6.81, 6.4, 9.91], [4.1, 9.99, 3.22], [0.4, 8.74, 2.36], [1.56, 7.95, 7.05], [1.7, 0.3, 2.62], [2.27, 2.89, 8.83], [2.09, 3.04, 6.35], [6.71, 3.71, 8.51], [2.4, 5.2, 7.81], [4.64, 2.14, 10.0], [7.1, 2.93, 0.32], [8.73, 8.48, 9.12], [5.46, 9.55, 5.15], [6.34, 6.03, 7.25], [4.76, 3.64, 1.55]], "O": [[9.44, 8.63, 4.17], [10.66, 4.3, 6.37], [2.74, 7.47, 9.28], [4.55, 7.27, 3.78], [10.03, 9.21, 6.64], [5.68, 1.15, 4.15], [9.42, 5.65, 0.15], [9.36, 4.24, 2.53], [6.98, 1.15, 9.23], [9.3, 6.75, 2.43], [2.26, 7.06, 1.34], [1.03, 8.78, 10.58], [7.16, 5.27, 1.69], [2.35, 2.57, 0.51], [2.83, 9.54, 1.01], [5.86, 3.03, 5.88], [1.75, 5.61, 5.3], [0.15, 3.99, 9.96], [5.48, 8.29, 7.57], [6.09, 5.88, 4.85], [8.63, 9.11, 1.67], [0.74, 4.92, 1.73], [0.63, 3.54, 4.0], [6.81, 8.77, 0.25], [0.97, 9.56, 4.89], [7.63, 8.33, 6.05], [6.49, 8.71, 2.63], [9.24, 0.16, 8.29], [4.3, 3.53, 3.96], [9.65, 6.66, 5.99], [10.92, 2.42, 1.69], [8.03, 1.94, 6.89], [3.09, 4.99, 2.64], [6.87, 10.53, 7.22], [0.24, 0.29, 0.22], [4.1, 0.98, 1.43], [1.39, 0.21, 6.73], [2.46, 0.27, 9.68], [10.28, 0.14, 2.95], [6.79, 3.24, 3.2], [3.32, 0.78, 5.09], [3.72, 1.16, 7.53], [0.52, 6.49, 9.33]], "Si": [[2.47, 6.47, 6.5], [3.22, 10.73, 2.04], [10.88, 3.77, 2.56], [10.14, 5.32, 9.69], [1.1, 10.42, 10.04], [8.75, 5.45, 1.64], [7.77, 0.73, 7.93], [5.72, 2.76, 4.28], [4.05, 2.39, 0.65], [2.21, 5.48, 1.39], [7.46, 7.88, 9.97], [2.55, 1.33, 6.39], [0.3, 0.87, 1.79], [2.29, 5.92, 9.34], [7.11, 3.27, 6.88], [6.4, 2.56, 9.82], [0.64, 10.11, 3.42], [4.63, 0.01, 4.54], [0.91, 9.55, 6.55], [3.36, 1.56, 9.05], [1.69, 3.53, 10.29], [5.2, 8.75, 3.6], [1.06, 4.12, 5.45], [1.61, 8.49, 1.19], [7.2, 5.39, 8.67], [9.15, 8.14, 5.66], [1.23, 8.03, 8.8], [9.64, 9.54, 8.34], [6.35, 9.21, 6.52], [9.36, 5.2, 6.7], [9.67, 8.29, 2.6], [6.52, 3.72, 1.62]]}}, "density": {"method": "The volume that VASP's r²SCAN+rVV10 gave after the learned potential's quench.", "known_error": "It was 4% from the measured density (root mean square) in 45 oxide glasses and dense films.", "g_per_cm3": 2.46}, "thermal_conductivity": {"method": "Calculated by the harmonic theory of Allen and Feldman, in r²SCAN+rVV10 without spin, by our plane-wave PAW DFT code. That relaxed the cell's atoms again at its volume, to 0.003 eV/Å, and found its force constants by perturbation theory, at 500 eV and Γ. They were interpolated to 4×4×4 wavevectors, with the long-ranged forces of the Born charges. A mode's diffusivity sums its couplings to the others by the heat flux, and we gave that sum's delta function a Gaussian's standard deviation of 1.7 meV, which is four spacings of the lower half of the modes. The modes have Bose–Einstein statistics, and the structure is frozen at every temperature. Anharmonicity, the long free paths of sound waves, any electrons' heat and a film's interfaces are left out.", "known_error": "It usually reads low, and it failed its check on films. For about 55 bulk oxide glasses at room temperature, it gave a median 0.8 of the measured value, and 0.65 to 1.1 for eight in ten. About a quarter of those were measured as diffusivities, which we multiplied by our own heat capacities. For 19 oxide and nitride films the median was 0.8 too, but that range was 0.5 to 1.6, and it predicted the changes between one laboratory's films no better than assuming none. In–Zn and In–Ga–Zn oxides read 0.45 to 0.75, and no oxide of Hf or Zr could be checked. Other temperatures are nearly unchecked, and the cold values can be much lower still, as Si₃N₄'s was at 100 K.", "at_300_k_w_per_m_k": 1.0, "along_x_y_and_z_at_300_k_w_per_m_k": [0.788, 1.14, 1.08], "by_temperature_w_per_m_k": {"100 K": 0.438, "150 K": 0.649, "200 K": 0.803, "250 K": 0.917, "300 K": 1.0, "400 K": 1.12, "500 K": 1.19, "600 K": 1.24}}, "dielectric_response": {"method": "Perturbation theory in r²SCAN+rVV10 by our DFT code, on a shifted 2×2×2 mesh, with the ions' part from the harmonic modes at Γ. One soft mode can dominate that part in a cell.", "known_error": "These weren't themselves checked against measurements. In 356 oxide cells both constants were a median 2% above those of a method in VASP, whose static constant erred by about 25% against measured oxides. That one was 1.6 to 1.8 times too high for five of nine films with much La or Zr, and only 0.4 to 0.6 of the four highest measured constants, those of Nb₂O₅, SrTa₂O₆, LaLuO₃ and a bismuth borate.", "electronic_dielectric_constant": 2.68, "static_dielectric_constant": 5.08, "mean_born_charges_e": {"B": 2.05, "N": -2.01, "O": -1.75, "Si": 3.23}}, "run_times": ["r²SCAN+rVV10 relaxation, perturbation theory with a field and Allen–Feldman sums in our DFT code (101 atoms): 373 s on 16 vCPUs (AMD EPYC)."]}